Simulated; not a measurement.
{"formula": "Sn3SeS2", "space_group": "C2/c", "property": "Bader charges", "method": {"name": "r²SCAN+rVV10, with Bader's analysis of the density", "program": "our DFT code", "known_error": "In our tests on over 100 crystals, our DFT code's and VASP's mean charges of an element differed by 0.01 e in the median, and by about 0.3 e at most, in perchlorates, where our DFT code's match a calculation with all the electrons."}, "notes": ["A Bader charge is not an oxidation state: in a salt it's usually smaller, and in an alloy it also counts how the atoms share the space.", "Our own script averages the atoms' charges, and gives any maximum of the density on a bond between two like atoms of a non-metal or metalloid to those atoms.", "Electrons between the atoms, as in an electride, count as an atom's unless the density has a maximum there.", "The values leave out spin–orbit coupling.", "The remaining notes are on the crystal's structure and ground state.", "The ground state's two gaps alone don't show whether spin–orbit coupling has inverted the bands."], "caution": "The crystal's structure or ground state is in some doubt; see the notes after the results.", "structure": {"cell": {"a": 7.134, "b": 12.463, "c": 7.166, "beta": 109.67}, "sites": [["Sn", "4c", 0.25, 0.25, 0], ["Sn", "8f", 0.2418, 0.0867, 0.5052], ["Se", "4e", 0, 0.5796, 0.25], ["S", "4e", 0, 0.2571, 0.25], ["S", "4e", 0, 0.9134, 0.25]], "relaxed_in": "r²SCAN+rVV10", "starting_structure": "a calculated one from the Alexandria database"}, "values": {"mean_charges_e": {"Sn": 1.0, "Se": -0.92, "S": -1.05}, "mean_basin_volumes_Å3": {"Sn": 22.5, "Se": 29.2, "S": 26.6}}, "ground_state": {"method": "r²SCAN+rVV10", "program": "our DFT code", "energy_above_hull_meV_per_atom": 80, "magnetic_order": "none"}, "notes_on_the_results": {"notes": ["The remaining notes are on the crystal's structure and ground state.", "The ground state's bands, in r²SCAN+rVV10, touch or overlap only slightly, and that functional can close a real gap."]}, "run_times": {"this_property": ["Our DFT code, r²SCAN+rVV10 single point with Bader charges (12 atoms, 135 k-points): 12 s on 16 vCPUs (AMD EPYC)."]}}